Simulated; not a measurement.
{"formula": "MgSnP14", "space_group": "Pnma", "property": "relaxed structure and formation energy", "method": {"name": "r²SCAN", "program": "dft", "known_error": "On compounds other than oxides and halides in our tests, it missed measured formation enthalpies by 0.06 eV per atom and volumes by 1.6% on average. Its competing phases and elements may have used any of our builds. Put on one zero, their energies agreed within 0.13 meV per atom in nine of ten, but about one magnetic run in fifty ended in another state."}, "notes": ["A learned potential took the relaxation's first steps, and DFT finished it. No distortion of lower symmetry was looked for, except any that an order of spins or orbitals brings, so the crystal may be unstable against one.", "The values with spin–orbit coupling rest on a further run, with no atom moved. All the others leave it out.", "The hull is built from a list of measured and predicted phases of these elements, in the same method. Most of those were relaxed by a learned potential and then loosely by DFT, which in a few left the potential's cell as it was.", "A label such as P1 counts that element's sites, in the structure's order.", "Our list of phases has no other structure of this formula, so none was compared.", "The gap in r²SCAN is typically 20 to 30% too narrow, by our tests."], "caution": "Some of these results are doubtful; see the notes after them.", "values": {"formation_energy_eV_per_atom": -0.136, "energy_above_hull_meV_per_atom": 6, "cohesive_energy_eV_per_atom": 3.41, "band_gap_eV": 1.58, "density_g_per_cm3": 2.66, "volume_Å3_per_atom": 22.48, "magnetic_order": "none", "formation_energy_with_spin_orbit_eV_per_atom": -0.135, "band_gap_with_spin_orbit_eV": 1.58, "dimensions_of_bonding": 3, "is_polar": false, "nearest_neighbours_Å": {"P–P": 2.18, "Mg–P": 2.58, "Sn–P": 2.68}, "neighbours": {"Mg": "4 P (2 at 2.58, 1 at 2.59 and 1 at 2.64 Å) [MgP₄, with angles of 98, 101, 104 and 123°]", "Sn": "4 P (1 at 2.68, 1 at 2.69 and 2 at 2.97 Å) [SnP₄, all to one side, with angles of 77, 81, 83 and 159°]", "P1, P3 and P8": "2 P at 2.18 to 2.20 Å (97 to 100° apart), 1 Mg at 2.58 to 2.64 Å and 1 Sn at 2.68 to 2.97 Å", "P2, P4, P5 and P9": "3 P at 2.18 to 2.25 Å", "P6 and P7": "3 P at 2.20 to 2.30 Å"}, "lowest_mixture_of_other_formulas": [{"formula": "P", "space_group": "P2/c", "share_of_atoms": 0.562, "formation_energy_eV_per_atom": -0.02, "lies_below_the_elements_reference": true}, {"formula": "MgP4", "space_group": "P2_1/c", "share_of_atoms": 0.312, "formation_energy_eV_per_atom": -0.399, "structure_is_from": "the Materials Project"}, {"formula": "SnP", "space_group": "P-3", "share_of_atoms": 0.125, "formation_energy_eV_per_atom": -0.053, "structure_is_from": "our own calculations"}], "energy_above_that_mixture_meV_per_atom": 6}, "structure": {"cell": {"a": 13.212, "b": 9.82, "c": 11.087}, "sites": [["Mg", "4c", 0.1786, 0.25, 0.0055], ["Sn", "4c", 0.3327, 0.25, 0.3997], ["P", "4c", 0.0285, 0.25, 0.1624], ["P", "4c", 0.0905, 0.25, 0.6072], ["P", "4c", 0.3276, 0.25, 0.1573], ["P", "4c", 0.4512, 0.25, 0.7769], ["P", "8d", 0.0244, 0.5763, 0.1529], ["P", "8d", 0.0602, 0.0819, 0.2882], ["P", "8d", 0.0809, 0.5788, 0.5908], ["P", "8d", 0.1391, 0.0477, 0.8652], ["P", "8d", 0.1799, 0.0762, 0.6759]], "relaxed_in": "r²SCAN", "before_relaxation": {"source": "a guess, made by putting other elements into another crystal's structure, and relaxing or resizing it with learned potentials", "space_group": "Pnma", "cell": {"a": 13.226, "b": 9.817, "c": 11.161}, "sites": [["Mg", "4c", 0.1776, 0.25, 0.0056], ["Sn", "4c", 0.3299, 0.25, 0.4013], ["P", "4c", 0.0272, 0.25, 0.1611], ["P", "4c", 0.0917, 0.25, 0.6082], ["P", "4c", 0.3265, 0.25, 0.1582], ["P", "4c", 0.4518, 0.25, 0.7766], ["P", "8d", 0.0234, 0.5771, 0.1536], ["P", "8d", 0.0589, 0.0819, 0.2863], ["P", "8d", 0.0811, 0.5791, 0.5932], ["P", "8d", 0.1404, 0.0481, 0.8645], ["P", "8d", 0.18, 0.0764, 0.6764]]}}, "notes_on_the_results": {"notes": ["Through its 4 P, Mg shares corners with 4 Sn. Through its 4 P, Sn shares corners with 4 Mg.", "The formation energy is relative to hcp Mg, grey Sn and black P (measured enthalpies usually start from red P or else from white P, which lies higher).", "The relaxed crystal is itself among the listed phases, one built by analogy with a form of ZnSnP₁₄.", "No moments survive from a start with parallel spins.", "Whether the band gap is direct is left open, since the calculated cell is nearly 3 copies of a smaller one, whose bands it folds together."]}, "run_times": {"relaxation_and_ground_state": ["The learned potential PET-MAD, first guess at the structure, which DFT may not use (64 atoms): 17 s on 4 vCPUs (AMD EPYC).", "r²SCAN single point, 2 runs (64 atoms): 19 s (8 k-points, spin-polarised) and 25 s (36 k-points) on 16 vCPUs (AMD EPYC).", "r²SCAN single point (64 atoms, 4 k-points): 26 s on 4 vCPUs (AMD EPYC).", "r²SCAN relaxation (64 atoms, 8 k-points, 6 steps): 24 s on 16 vCPUs (AMD EPYC).", "r²SCAN single point with band energies, 4 runs (64 atoms, 8 k-points): from 22 s (bands at 15 k-points) to 60 s (bands at 46 k-points) on 16 vCPUs (AMD EPYC), summing to 2.2 min.", "r²SCAN+SOC single point with band energies (64 atoms, 4 k-points, bands at 15 k-points): 73 s on 16 vCPUs (AMD EPYC).", "Together these used 76 vCPU-minutes."]}}